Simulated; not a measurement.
{"film": "amorphous In–Ga–Zn oxide (In:Ga:Zn = 2:3:1)", "defect": "an added O₂ molecule", "series": "O₂ molecules in amorphous In–Ga–Zn oxide (In:Ga:Zn = 2:3:1), from site to site", "method": "Plane-wave PAW DFT in our DFT code, at the one k-point (¼, ¼, ¼) and at the film's own fixed lattice. r²SCAN found the structures, with the middle of a smooth cutoff at 330 eV in the searches and then at 540 eV. HSE06, DD-PBE0 and HISS are single points at those structures, at 510 eV. DD-PBE0 has 1/ε∞ = 0.282 of exact exchange, by the film's calculated ε∞, and HISS is a double range-separated hybrid. An even number of electrons was relaxed without spin, and then tested for a lower magnetic state in r²SCAN, but not in the hybrids. \"HSE06, relaxed\" is no single point, but has each structure converged again in HSE06. At each charge DFT relaxed starting structures about the site. Where a first round of those gave a form of the wanted sort, with an even number of electrons, a learned potential proposed more. The lowest form of that sort was taken, which needn't be the lowest in the cell. Where hops were searched, it then settled, step by step, into any lower minimum that it reaches with its charge kept, either over less than 0.2 eV or, if that minimum is no hop away, by a way no higher than its lowest hop. The film wasn't annealed about it. The two added O stay bonded: as a molecule at 0, a superoxide at −1 and a peroxide at −2. Unlike other even forms, the molecule was relaxed with spin, as a triplet, and has to keep at least 1.4 of its spin of 2 on its own atoms. Two separate added O may lie lower, and so may the charge −4, as two oxide ions. The first starts lay within about 3.5 Å of the chosen O, and were followed wherever they relaxed to. No dispersion correction was added, which would lower a molecule's energy in the film. Its turning and rattling are treated as harmonic vibrations, which is crude in a wide void. A formation energy has the Fermi level at the same method's conduction edge, counts O from ½O₂ at rest, and has Kumagai and Oba's correction for a charge's images. A level (q/q′) is the Fermi level at which those charges' lowest forms tie. Unless they say otherwise, levels are counted from the same method's conduction edge in the perfect cell, with its atoms at rest, so a positive one is in the band. The valence edge is that cell's highest filled level, and a level under it means that the holes would rather be in the band. Two charges' forms may lie at different places, and what is calculated from both then includes the energy of that move. The edges are from a 2×2×2 mesh through Γ. Electrons that spread over more than a quarter of the atoms are the band's, and give no value. Atoms' charges and spins, lengths and harmonic wavenumbers are r²SCAN's, the last with all but the defect's own atoms held. A free energy adds the ideal gases, those atoms' modes and an O₂'s spin states, less the chosen O's three modes for each O of the film that those atoms include or replace, and no other change in the film's vibrations or edges. To see whether the glass itself had relaxed, each of r²SCAN's forms was undone and relaxed, which can miss a gain. A form one hop away wasn't, and may include one. It's the end of a hop that was recorded, and others may end lower. In, Ga and Zn count as bonded to O, F or N within 2.65, 2.35 and 2.5 Å, and to Cl within 0.35 more. Two anions are bonded within 2.1 Å, or 2.3 with Cl. A metal's count of O leaves out an added O₂. Its bond to O is broken or made if it passes that length by 0.15 Å on both sides. Coordinates are in Å from the middle of the defect's anions, or from the O that has most of a lone hole, as are a form's distances to the chosen site and to other forms. The film's change leaves out any atom that is added or taken out, with its bonds.", "film's_making": "The film is modelled by 8 cubic, periodic and stoichiometric cells of 174 atoms, with no surface and no hydrogen of their own. A learned potential cooled each from a melt, at 10 K/ps from 1,900 to 700 K, at no pressure. r²SCAN relaxed the cells to zero pressure, though a cube keeps a shear stress of about 1 GPa, and aged them: it put a vacancy (neutral, and +2) or a proton at each O, or a hydride beside each metal atom, relaxed, undid that and relaxed again, and kept any form that was over 0.04 eV lower with no O–O or metal–metal bond. A wider search can still find lower ones. A sputtered or ALD film isn't made so, and its structure may differ.", "known_errors": "At 30 sites of ten such defects in three compositions, r²SCAN's search was repeated with up to twice the starts and other random shakes. Of their 55 forms, 51 kept their energy within 0.05 eV. The other four differed by 0.3 to 0.5 eV (20 to 35% of r²SCAN's mean gap), two each way, so a search can miss a lower form. In cells four times as large, relaxed again in r²SCAN at the lower cutoff and with no new search, 55 formation energies moved by 0.13 eV, and 39 levels by 0.12 (root mean squares; both about 9% of that gap). Those of charged added O, of two holes and of two trapped electrons moved by up to 0.5. At the same structures, 16 r²SCAN levels differed in VASP by 0.04 eV, and 47 formation energies by 0.08 (root mean squares; 3 and 6% of that gap). From each method's conduction edge, 27 two-electron levels of added O, and of N, F or Cl in an O's place, lay on average 0.60 eV higher in r²SCAN than in the RPA with G₀W₀'s edge, and 0.42 higher in HSE06 (20 and 14% of G₀W₀'s gap). DD-PBE0's and HISS's differed from the RPA's by 2 and 4% of it (root mean squares).", "lab_check": "No energy or level of this defect in an amorphous film was compared with a measurement, so those and their trends with composition are unchecked. We found no sound measured energy of a peroxide of In, Ga or Zn. In crystals, the enthalpies of making Li₂O₂, SrO₂ and BaO₂ from their metals' oxides and O₂ were compared with measured ones, at 298 K and with r²SCAN's harmonic modes. HSE06's were too high by 0.29 eV for each added O (a root mean square; 49% of their size), which misses our bar of 0.2 eV, DD-PBE0's by 49%, HISS's by 41% and r²SCAN's by 27%. HSE06's changes between metals were off by 17% of the measured changes, within our bar of 50%. HSE06's gap of amorphous InGaZnO₄ is 21% under measured ones, and DD-PBE0's and HISS's are 8 to 9% over.", "cell": {"atoms": "In24 Ga36 Zn12 O102", "side_Å": 12.98, "film's_density_g/cm³": 5.81}, "site": "cell 2, site 138, an O that was chosen beside its cell's widest void", "cell's_gap_eV": {"r²SCAN": 1.59, "HSE06": 2.67, "DD-PBE0": 3.68, "HISS": 3.64, "HSE06, relaxed": 2.68}, "calculated_static_permittivity_in_the_correction": 12.9, "charges": [{"charge": "0", "starting_structures": "28, of which 6 shared their charge with a band, or had another spin on the molecule", "it_is": "a triplet O₂ molecule", "bonds": ["O–O at 1.211 Å"], "its_anions": [{"atom": "O", "its_metals_(and_how_many_O_each_has)": "In at 2.56 Å (5 O)", "Bader_charge_e": -0.08, "spin": 0.89}, {"atom": "O", "its_metals_(and_how_many_O_each_has)": "none", "Bader_charge_e": -0.05, "spin": 0.9}], "from_the_chosen_site_Å": 2.45, "film's_change": {"furthest_move": "O by 0.22 Å"}, "atoms_within_3.5_Å_xyz": "O 0.38 -0.11 0.46; O -0.38 0.11 -0.46; O 1.55 -1.19 -1.81; O -0.90 -2.50 -0.20; O 0.35 2.08 1.74; O 1.92 1.66 -1.13; Ga -0.04 -2.19 -1.83; O -2.21 0.14 1.85; O -1.85 2.20 -0.34; In 0.49 -2.40 1.62; In 0.19 2.92 -0.22; Ga 1.65 0.56 -2.55; Ga -2.95 1.01 0.44; O 1.34 -0.90 2.82; O -3.26 -0.43 -0.73; Ga 2.95 -1.71 -0.64; O -1.44 -1.48 -2.80; Ga -2.72 -2.16 -0.40; O 0.07 0.82 -3.40", "its_own_atoms'_wavenumbers_cm⁻¹": [1525, 262, 250, 181, 163, 102], "formation_energy_eV": {"r²SCAN": 0.77, "HSE06": 1.26, "DD-PBE0": 1.24, "HISS": 1.19, "HSE06, relaxed": 1.24}, "to_add_for_a_free_energy_eV": {"against": "0.2 bar of O₂", "100 °C": 0.66, "250 °C": 0.91}}, {"charge": "−1", "starting_structures": "14", "it_is": "a superoxide ion", "bonds": ["O–O at 1.317 Å"], "its_anions": [{"atom": "O", "its_metals_(and_how_many_O_each_has)": "In at 2.22 Å (5 O)", "Bader_charge_e": -0.43, "spin": 0.43}, {"atom": "O", "its_metals_(and_how_many_O_each_has)": "In at 2.48 Å (6 O)", "Bader_charge_e": -0.35, "spin": 0.49}], "from_the_chosen_site_Å": 2.51, "film's_change": {"furthest_move": "O by 0.34 Å"}, "atoms_within_3.5_Å_xyz": "O 0.46 -0.25 0.40; O -0.46 0.25 -0.40; In 0.16 -2.18 1.46; O 1.27 -1.16 -2.02; In -0.12 2.71 -0.35; O 1.67 1.76 -1.29; O 0.02 2.16 1.71; O -1.27 -2.48 -0.33; Ga -0.39 -2.05 -1.91; Ga 1.33 0.62 -2.66; O -2.55 0.23 1.77; Ga 2.60 -1.61 -0.72; O 1.11 -0.88 2.86; O -2.20 2.26 -0.48; O 1.45 -3.03 0.00; Ga -3.26 1.07 0.32; O 2.93 1.41 1.19", "its_own_atoms'_wavenumbers_cm⁻¹": [1192, 422, 276, 229, 201, 156], "highest_filled_Kohn–Sham_level,_where_it's_over_the_valence_edge_and_lies_at_the_defect,_from_the_conduction_edge_eV": {"r²SCAN": -0.39, "HSE06": -1.55, "DD-PBE0": -2.58, "HISS": -2.61, "HSE06, relaxed": -1.46}, "formation_energy_eV": {"r²SCAN": 0.45, "HSE06": 0.7, "DD-PBE0": 0.25, "HISS": 0.19, "HSE06, relaxed": 0.66}, "of_which_the_images'_correction_in_r²SCAN_eV": 0.09, "to_add_for_a_free_energy_eV": {"against": "0.2 bar of O₂", "100 °C": 0.7}}, {"charge": "−2", "starting_structures": "40", "it_is": "a peroxide ion", "bonds": ["O–O at 1.454 Å"], "its_anions": [{"atom": "O", "its_metals_(and_how_many_O_each_has)": "Ga at 2.10 Å (5 O), Ga at 2.11 Å (5 O)", "Bader_charge_e": -0.71}, {"atom": "O", "its_metals_(and_how_many_O_each_has)": "Ga at 2.07 Å (5 O), Ga at 2.15 Å (5 O), Ga at 2.26 Å (4 O)", "Bader_charge_e": -0.75}], "from_the_chosen_site_Å": 1.86, "film's_change": {"furthest_move": "Zn by 1.14 Å", "move_over_0.5_Å": "1 Zn and 3 O", "bonds_broken": "1 In–O, 1 Ga–O and 2 Zn–O", "bonds_made": "2 Ga–O and 1 Zn–O"}, "atoms_within_3.5_Å_xyz": "O 0.29 -0.31 0.59; O -0.29 0.31 -0.59; Ga -1.26 2.06 -0.05; Ga -1.16 -0.36 2.12; Ga -2.01 -0.86 -1.10; Ga 0.77 -2.33 0.30; Ga 1.18 1.92 -1.17; O -0.72 -2.23 -1.13; O 0.53 2.52 0.49; O -1.99 1.34 1.56; O 1.80 0.52 -2.18; O -2.54 -1.12 0.87; In 0.71 -1.18 -2.59; O -0.11 -1.96 2.18; O -2.69 0.97 -1.07; O 2.98 0.99 0.71; In 1.62 1.77 2.15; O 1.91 -2.38 -1.21; O -0.40 2.52 -2.08; O -1.32 -0.47 -3.08; O 0.00 1.10 3.27", "its_own_atoms'_wavenumbers_cm⁻¹": [932, 495, 384, 368, 320, 302], "highest_filled_Kohn–Sham_level,_where_it's_over_the_valence_edge_and_lies_at_the_defect,_from_the_conduction_edge_eV": {"r²SCAN": -1.03, "HSE06": -2.12, "DD-PBE0": -3.15, "HISS": -3.12, "HSE06, relaxed": -2.08}, "formation_energy_eV": {"r²SCAN": -0.08, "HSE06": -0.07, "DD-PBE0": -0.94, "HISS": -0.89, "HSE06, relaxed": -0.16}, "of_which_the_images'_correction_in_r²SCAN_eV": 0.39, "to_add_for_a_free_energy_eV": {"against": "0.2 bar of O₂", "100 °C": 0.78}}], "between_the_charges'_forms_in_r²SCAN_Å": {"0 and −1": 0.3, "0 and −2": 4.3, "−1 and −2": 4.3}, "levels_from_the_conduction_edge_eV": {"(0/−2)": {"r²SCAN": -0.43, "HSE06": -0.67, "DD-PBE0": -1.09, "HISS": -1.04, "HSE06, relaxed": -0.7}, "(0/−1)": {"r²SCAN": -0.33, "HSE06": -0.56, "DD-PBE0": -0.98, "HISS": -1.0, "HSE06, relaxed": -0.59}, "(−1/−2)": {"r²SCAN": -0.53, "HSE06": -0.77, "DD-PBE0": -1.19, "HISS": -1.09, "HSE06, relaxed": -0.82}}, "correlation_energy_U,_the_second_electron's_level_less_the_first's_eV": {"r²SCAN": -0.2, "HSE06": -0.21, "DD-PBE0": -0.21, "HISS": -0.09, "HSE06, relaxed": -0.23}, "stablest_of_these_charges_at_the_conduction_edge,_before_any_hop": {"r²SCAN": "−2", "HSE06": "−2", "DD-PBE0": "−2", "HISS": "−2", "HSE06, relaxed": "−2"}, "those_methods_agree_on_it": true, "note_on_the_runs": "A run of rough relaxations has up to four, with the time of all and the steps of the longest.", "run_times": ["rough r²SCAN relaxations of a search, in our DFT code, 7 runs (176 atoms): 453 to 2,344 s each on 8 vCPUs (AMD EPYC, Intel Xeon).", "rough r²SCAN relaxations of a search, in our DFT code, 29 runs (174 to 176 atoms): 63 to 2,575 s each on 4 vCPUs (AMD EPYC, Intel Xeon).", "relaxations with a learned potential, and not DFT, 2 runs (176 atoms): 6 to 7 s each on one shared H100.", "r²SCAN relaxation and single point, in our DFT code (176 atoms): 1,310 s on 16 vCPUs (Intel Xeon).", "single points in HSE06, DD-PBE0, HISS, with the search for lower states, in our DFT code, 3 runs (176 atoms): 45 to 207 s each on one H100.", "HSE06 relaxation and single point, in our DFT code, 3 runs (176 atoms): 45 to 100 s each on one H100.", "r²SCAN force constants by finite differences, in our DFT code, 4 runs (174 to 176 atoms): 508 to 2,114 s each on 8 vCPUs (AMD EPYC, Intel Xeon).", "r²SCAN relaxation and single point, in our DFT code, 3 runs (174 to 176 atoms): 272 to 605 s each on 8 vCPUs (AMD EPYC, Intel Xeon).", "the molecule O₂ in each method, in our DFT code (2 atoms): 42 s on one H200.", "single points in HSE06, DD-PBE0, HISS, with the search for lower states, in our DFT code (174 atoms): 1,868 s on 16 vCPUs (Intel Xeon).", "HSE06 relaxation and single point, in our DFT code (174 atoms): 1,232 s on 16 vCPUs (Intel Xeon).", "single points in r²SCAN, HSE06, DD-PBE0, HISS, with the search for lower states, in our DFT code (174 atoms): 2,889 s on 32 vCPUs (AMD EPYC).", "single points in HSE06, with the search for lower states, in our DFT code (174 atoms): 39 s on one H100."]}